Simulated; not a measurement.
{"title": "the first reaction of H• near the Si–Si back bond of (*Si)₂(*SiCl)SiCl, on Si(100)-(2×1), with one Cl on each dimer atom", "sort": "an etchant's first reaction at a bond", "process": "chemical etching, by neutral molecules or atoms in a vacuum, with no ions, light or solvent", "equation": "the surface + H(g) → H (on its neighbour Si41), with the surface's Si37–Si41 parted", "notation": "A star marks an atom that is bound to the rest of the solid, a dot a dangling bond, and (g) one molecule or atom in the gas.", "surface": "Si(100)-(2×1), with one Cl on each dimer atom.", "molecules": ["H, hydrogen atom"], "method": {"slab": "The slab was cut from the bulk crystal, with 7 atomic layers and an H-capped back. The lowest 2 layers and their H are held. For this record DFT relaxed all but the 32 held atoms of the slab's 80 (Si₅₆H₁₆Cl₈), in a periodic cell of 10.87 by 10.87 Å at 90° (1.18 nm²) that is 25 Å high.", "dft": "Plane-wave PAW DFT, with a cutoff of 510 eV (around which the plane waves fade out), a 2×2 mesh of k-points shifted from Γ by 0.5 and 0.5 of a step, Gaussian smearing of 0.01 eV and a dipole correction. Each gas is one molecule in a box, at the same cutoff. Structures were converged on r²SCAN+rVV10's own forces, to 0.03 eV/Å unless a doubt says otherwise, by our optimiser, in which a learned potential only chooses the next point. Each energy is then a single point with a search for lower electronic states, magnetic ones included. The values in HSE06-D3(BJ), rev-vdW-DF2 and RPBE are such single points on r²SCAN+rVV10's structures, and not those methods' own minima or saddles. RPBE has no dispersion term, so can put a state that dispersion binds, as it does a large adsorbed molecule, far too high.", "search": "Paths were searched with the potential PET-MAD (PET-MAD-S 1.6, learned from r²SCAN without spin), with D3(BJ) added. From 3 choices of reacting atoms it relaxed 80 poses with the bonds half made, tried to climb from 4 of them to saddles, and drove the bonds from 26 other starts, and found 8 paths, repeats included. The choices were of these sorts: at the reacting atom; at its neighbour. 3 of the lowest paths were then tried in DFT. The record gives one that runs downhill from the gas if there is one, and otherwise the lowest, preferring those without side reactions. Each saddle has a negative curvature in DFT, and was followed down on both sides. A lower path, or another reaction altogether, may exist. Any barrier between the gas and the path's start wasn't searched for in DFT. Beside those counts, a second search from 23 new starts, with another learned potential, offered DFT two further paths. The path that is given came from it. Paths that begin after some other reaction were refused.", "clusters": "A value “on a cluster” is the slab's in HSE06-D3(BJ), plus the named method's less HSE06-D3(BJ)'s on H19Si10, which is cut from each structure around the reacting atoms, with H on its 18 cut bonds. A gas is its own cluster. Those runs are the DFT code's, all-electron and scalar-relativistic, with the functionals in x2c-TZVPPall with added diffuse functions, and with no counterpoise correction. CCSD(T) is on restricted Hartree–Fock orbitals, with a frozen core and frozen natural orbitals, in x2c-TZVPPall, and MP2 adds the step to x2c-QZVPPall with diffuse functions, without extrapolating. Whatever the cluster leaves out, such as most of a molecule's binding by dispersion, stays the hybrid's. As a test of the cut, the change from r²SCAN+rVV10 to HSE06-D3(BJ) in the reaction energy differs by 0.00 eV between cluster and slab, or 0% of that value.", "zero_point_terms": "They are harmonic, from the vibrations of 6 atoms at and around the reacting bonds, with all the others held.", "warnings": "The optimiser's points go through the program's interface for dynamics, which can warn of a trajectory's energy whenever the search jumps to an unrelated structure. A real change of electronic state at a given structure shows against its single point, and is then listed as a doubt."}, "known_errors": ["For five abstractions of H from silanes and germane by H or Br atoms in the gas, whose measured activation energies are 0.03 to 0.22 eV, r²SCAN+rVV10 and HSE06-D3(BJ) gave no barrier, and CCSD(T) on r²SCAN+rVV10's paths was 67% too low, so all missed our mark. The highest step of one atom's removal didn't predict the measured activation energies of eight whole etches of Si and SiO₂, and missed our mark. Three of those, all by halogens or their atoms, had a stage for which no path to a stable product was found, and the other five were off by 0.8 eV on average (about 80%).", "In a random 44 steps with a whole barrier, a harder search from another seed moved that by a mean 0.04 eV (3%), and lowered no highest saddle by over 0.05 eV, but in two it found only a barrier 0.3 or 0.5 eV (5 or 48%) higher. Of eight with a partial or stray path, it lowered one by 1.05 eV (75% of those barriers' mean). Of 11 with no barrier, it gave a saddle in one. ", "Energies are electronic ones, extrapolated to no smearing, with no zero-point, thermal or entropy terms and no spin–orbit coupling. They hold for this slab and coverage, and the slab's size wasn't varied for this case.", "Only this bond was searched, so the etchant may react more easily at another. "], "doubts": ["Semilocal DFT spreads an unpaired electron too widely, which usually lowers a radical's barriers, and can remove them.", "Some of these results are doubtful; see the notes after them."], "reacting_bonds": {"mechanism_searched": "A search for the cleavage of just this bond found no path from the whole etchant and surface. So this one asked only for the radical's binding to either of its atoms, and the equation tells what followed. A further try then did find a path for that cleavage, which has a record of its own.", "how_the_search_began": "at its neighbour", "bonds_to_form": ["Si41–H81"]}, "outcome": "One saddle was found on the path.", "values": [{"quantity": "barrier", "definition": "The energy of the saddle less that of the path's start.", "eV": {"r²SCAN+rVV10": 0.02, "CCSD(T) on a cluster": 0.06, "HSE06-D3(BJ)": 0.05, "rev-vdW-DF2": 0.02, "RPBE": 0.11, "ωB97M-V on a cluster": 0.07}, "agreement": "The slab's 3 methods with dispersion span 0.03 eV.", "zero_point_term_to_add_eV": {"r²SCAN+rVV10": 0.01}}, {"quantity": "saddle's energy from the gas", "definition": "The energy of the saddle less that of the reactants apart. It's negative where the saddle lies below the gas's level.", "eV": {"r²SCAN+rVV10": -0.05, "CCSD(T) on a cluster": 0.04, "HSE06-D3(BJ)": 0.03, "rev-vdW-DF2": -0.04, "RPBE": 0.19, "ωB97M-V on a cluster": 0.06}, "agreement": "The slab's 3 methods with dispersion lie on both sides of zero, and span 0.08 eV. RPBE, without dispersion, has the opposite sign to r²SCAN+rVV10. CCSD(T) on a cluster has the opposite sign to r²SCAN+rVV10. ωB97M-V on a cluster has the opposite sign to r²SCAN+rVV10.", "zero_point_term_to_add_eV": {"r²SCAN+rVV10": 0.04}}, {"quantity": "reverse barrier", "definition": "The energy of the saddle less that of the path's end.", "eV": {"r²SCAN+rVV10": 0.96, "CCSD(T) on a cluster": 0.88, "HSE06-D3(BJ)": 0.94, "rev-vdW-DF2": 1.06, "RPBE": 0.98, "ωB97M-V on a cluster": 0.97}, "agreement": "The slab's 3 methods with dispersion span 0.12 eV, or 13% of r²SCAN+rVV10's value.", "zero_point_term_to_add_eV": {"r²SCAN+rVV10": -0.14}}, {"quantity": "largest rise", "definition": "Each method's own largest rise from one state to a later one, between the reactants and the products, among the states that it calculated. In r²SCAN+rVV10 it's from the path's start to the saddle.", "eV": {"r²SCAN+rVV10": 0.02, "CCSD(T) on a cluster": 0.06, "HSE06-D3(BJ)": 0.05, "rev-vdW-DF2": 0.02, "RPBE": 0.19, "ωB97M-V on a cluster": 0.07}, "agreement": "The slab's 3 methods with dispersion span 0.03 eV.", "zero_point_term_to_add_eV": {"r²SCAN+rVV10": 0.01}}, {"quantity": "adsorption energy", "definition": "The energy of the path's start less that of the reactants apart. It's negative where the gas binds, before it reacts. Only places near the reacting sites were searched.", "eV": {"r²SCAN+rVV10": -0.07, "CCSD(T) on a cluster": -0.02, "HSE06-D3(BJ)": -0.02, "rev-vdW-DF2": -0.07, "RPBE": 0.08, "ωB97M-V on a cluster": -0.02}, "agreement": "The slab's 3 methods with dispersion agree on the sign, and span 0.05 eV. RPBE, without dispersion, has the opposite sign to r²SCAN+rVV10.", "zero_point_term_to_add_eV": {"r²SCAN+rVV10": 0.03}}, {"quantity": "reaction energy", "definition": "The energy of the path's end less that of the reactants apart. It's negative where the step releases energy. The product is the minimum in which this path ends, and may not be the lowest.", "eV": {"r²SCAN+rVV10": -1.01, "CCSD(T) on a cluster": -0.85, "HSE06-D3(BJ)": -0.92, "rev-vdW-DF2": -1.11, "RPBE": -0.79, "ωB97M-V on a cluster": -0.91}, "agreement": "The slab's 3 methods with dispersion agree on the sign, and span 0.19 eV, or 19% of r²SCAN+rVV10's value. RPBE, without dispersion, has the same sign as r²SCAN+rVV10.", "zero_point_term_to_add_eV": {"r²SCAN+rVV10": 0.18}}], "rate_constants": {"about": "log₁₀ of rates in s⁻¹ over one saddle at one site, by harmonic transition-state theory. Each takes its method's energies, and r²SCAN+rVV10's quantum vibrations of the atoms that the zero-point terms cover, with those under 50 cm⁻¹ raised to that. The spread is that of the methods with dispersion. It isn't the whole error, since tunnelling, other paths, anharmonic motion and the other atoms' entropy are left out. None is given where a barrier is too low for the theory, or from a molecule that the method binds by under 3kT. They haven't been checked against measurements, and aren't rates of growth or etching.", "tables": [{"of": "From the gas over the saddle. It's for a free site and an ideal gas at 1 Torr, and holds while adsorbed molecules mostly desorb again. None is given where they would mostly fill the site.", "rates": [{"celsius": 25, "log10_per_second": {"r²SCAN+rVV10": 5.7, "CCSD(T) on a cluster": 4.2, "HSE06-D3(BJ)": 4.4, "rev-vdW-DF2": 5.6, "RPBE": 1.6, "ωB97M-V on a cluster": 3.9}, "spread_in_decades": 1.8}, {"celsius": 250, "log10_per_second": {"r²SCAN+rVV10": 5.5, "CCSD(T) on a cluster": 4.7, "HSE06-D3(BJ)": 4.8, "rev-vdW-DF2": 5.5, "RPBE": 3.2, "ωB97M-V on a cluster": 4.5}, "spread_in_decades": 1.0}, {"celsius": 600, "log10_per_second": {"r²SCAN+rVV10": 5.5, "CCSD(T) on a cluster": 4.9, "HSE06-D3(BJ)": 5.0, "rev-vdW-DF2": 5.4, "RPBE": 4.1, "ωB97M-V on a cluster": 4.8}, "spread_in_decades": 0.7}]}, {"of": "Backwards from the path's end over the saddle.", "rates": [{"celsius": 25, "log10_per_second": {"r²SCAN+rVV10": -1.2, "CCSD(T) on a cluster": 0.1, "HSE06-D3(BJ)": -1.0, "rev-vdW-DF2": -3.0, "RPBE": -1.6, "ωB97M-V on a cluster": -1.3}, "spread_in_decades": 3.1}, {"celsius": 250, "log10_per_second": {"r²SCAN+rVV10": 5.0, "CCSD(T) on a cluster": 5.7, "HSE06-D3(BJ)": 5.1, "rev-vdW-DF2": 4.0, "RPBE": 4.8, "ωB97M-V on a cluster": 4.9}, "spread_in_decades": 1.7}, {"celsius": 600, "log10_per_second": {"r²SCAN+rVV10": 8.4, "CCSD(T) on a cluster": 8.8, "HSE06-D3(BJ)": 8.5, "rev-vdW-DF2": 7.8, "RPBE": 8.3, "ωB97M-V on a cluster": 8.4}, "spread_in_decades": 1.0}]}]}, "notes": ["In the potential, 8 of the 8 paths that were found reached the product with no saddle.", "HSE06-D3(BJ)'s values, and those on a cluster that build on them, are less sure, since the program warned of the path's end (dispersion reference change)."], "states": {"about": "All of these are r²SCAN+rVV10's, unless a key names another method. An atom's number is its place in the cell, and a bonded neighbour is any atom within about 1.3 times the sum of the covalent radii, which at a saddle can be a mere contact. Energies count from the surface before the step, with any arriving gas far away. An imaginary wavenumber is from DFT's curvature along a direction that the optimiser's model gave, so its size is a lower limit. Stiff vibrations are the harmonic ones above 1300 cm⁻¹, of the atoms around the reacting bonds alone. Bader's charges are left out where their basins were doubtful, and on a slab with covalent bonds between like atoms, where their signs can mislead. Löwdin's are on another scale, and are too positive by the electrons that their orbitals miss, as their mean shows. Atoms' moments are Hirshfeld's. A slab's gap and edges are those of the whole thin slab at its k-points, surface states and underside included, so they aren't the material's own. Those points omit Γ, so they can overstate even the slab's gap, and serve only to compare states. The dipole is the whole cell's, and is positive where its positive end is on top.", "in_order": [{"state": "the surface before the step", "is": "a minimum", "bonded_neighbours_Å": {"Si41": "Si37 2.35, Si49 2.36, Si50 2.36, Si34 2.37"}, "loewdin_charges_e": {"Si41": -0.01, "mean of all atoms": 0.04}, "gap_eV": {"r²SCAN+rVV10": 1.5, "HSE06-D3(BJ)": 1.95}, "band_edges_from_the_vacuum_eV": {"r²SCAN+rVV10": {"highest_filled": -6.22, "lowest_empty": -4.71}, "HSE06-D3(BJ)": {"highest_filled": -6.55, "lowest_empty": -4.6}}, "dipole_e_Å": -0.66}, {"state": "the arriving gas", "is": "an atom of H", "bonded_neighbours_Å": {"H81": "none"}, "loewdin_charges_e": {"H81": 0.0, "mean of all atoms": 0.0}, "moments_muB": {"molecule": 1.0, "H81": 1.0}}, {"state": "the path's start", "is": "a minimum", "energy_eV": -0.07, "lengths_Å": {"Si41–H81": 5.04}, "bonded_neighbours_Å": {"Si41": "Si37 2.35, Si49 2.36, Si50 2.36, Si34 2.37", "H81": "none"}, "loewdin_charges_e": {"Si41": -0.01, "H81": -0.01, "mean of all atoms": 0.04}, "moments_muB": {"cell": 1.0, "H81": 0.9}, "gap_eV": {"r²SCAN+rVV10": 1.5, "HSE06-D3(BJ)": 1.95}, "dipole_e_Å": -0.67}, {"state": "the saddle", "is": "a saddle", "energy_eV": -0.05, "lengths_Å": {"Si41–H81": 4.19}, "imaginary_wavenumber_per_cm": 170, "bonded_neighbours_Å": {"Si41": "Si49 2.36, Si37 2.36, Si50 2.36, Si34 2.37", "H81": "none"}, "loewdin_charges_e": {"Si41": -0.01, "H81": -0.03, "mean of all atoms": 0.04}, "moments_muB": {"cell": 1.0, "H81": 0.82}, "gap_eV": {"r²SCAN+rVV10": 1.5, "HSE06-D3(BJ)": 1.95}, "dipole_e_Å": -0.67}, {"state": "the path's end", "is": "a minimum", "energy_eV": -1.01, "lengths_Å": {"Si41–H81": 1.51}, "stiff_vibrations_per_cm": [2025], "bonded_neighbours_Å": {"Si41": "H81 1.51, Si50 2.37, Si49 2.37, Si34 2.39", "H81": "Si41 1.51"}, "loewdin_charges_e": {"Si41": 0.05, "H81": -0.04, "mean of all atoms": 0.04}, "moments_muB": {"cell": 1.0, "Si37": 0.4}, "gap_eV": {"r²SCAN+rVV10": 0.72, "HSE06-D3(BJ)": 1.02}, "dipole_e_Å": -0.71, "other_bonds_since_the_reactants": "Si37–Si41 parted"}]}, "structures": {"about": "Positions in Å of the reacting groups and the atoms that hold them, with the vacuum along +z. The minima and saddles are r²SCAN+rVV10's. The slab is periodic in its plane, so two bonded atoms may be printed a cell apart.", "the path's start": "Si34 2.72 8.15 12.48; Si37 5.44 5.44 12.24; Si41 4.14 6.73 13.73; Si49 3.22 4.93 14.94; Si50 5.94 7.65 14.94; H81 2.71 8.15 18.34", "the saddle": "Si34 2.72 8.15 12.48; Si37 5.43 5.44 12.25; Si41 4.14 6.73 13.74; Si49 3.22 4.92 14.94; Si50 5.95 7.65 14.94; H81 2.75 8.17 17.42", "the path's end": "Si34 2.73 8.14 12.46; Si37 5.46 5.41 12.24; Si41 3.84 7.03 14.27; Si49 3.22 4.87 15.00; Si50 6.01 7.65 15.00; H81 3.10 7.77 15.36"}, "notes_on_the_results": {"doubts": ["By the path's end, Si37–Si41 parted too. The search didn't ask for that, and the energies include it.", "Another proposed path, which might be lower, came to nothing in DFT. The path has a hump, at which no saddle was found.", "At the saddle none of the step's own bonds is clearly forming or breaking: each is either well beyond a bond's length or little changed by the unstable mode, in which H81 moves most. So it's either a very loose saddle or that of another motion on the way, such as a group's turning. Values that rest on it are this path's, and a better path may lie lower."]}, "run_times": ["search for the step's paths with the learned potential PET-MAD and D3(BJ), 2 runs (81 atoms): 830 to 1,815 s each on 16 vCPUs (AMD EPYC).", "starts for a second search with the learned potential PET-MAD and D3(BJ), 2 runs (81 atoms): 49 to 80 s each on 8 vCPUs (AMD EPYC, Intel Xeon).", "searches for saddles and their ends with a learned potential, and not DFT, 2 runs (81 atoms): 74 to 118 s each on one shared H100.", "single points on a second search's paths with the learned potential PET-MAD and D3(BJ), 2 runs (81 atoms): 20 to 30 s each on 4 vCPUs (AMD EPYC).", "r²SCAN+rVV10 relaxation, with the learned potential PET-MAD choosing the steps, 6 runs (80 to 81 atoms): 23 to 643 s each on 16 vCPUs (AMD EPYC, Intel Xeon).", "r²SCAN+rVV10 single point, with a search for lower electronic states, 12 runs (80 to 81 atoms): 41 to 434 s each on 16 vCPUs (AMD EPYC, Intel Xeon, Intel Xeon Platinum 8488C).", "r²SCAN+rVV10 relaxation of a molecule in the DFT code, with the learned potential PET-MAD choosing the steps (1 atoms): 36 s on 8 vCPUs (AMD EPYC).", "r²SCAN+rVV10 single point of a molecule in the DFT code, with a search for lower electronic states (1 atoms): 39 s on 8 vCPUs (AMD EPYC).", "r²SCAN+rVV10 search for saddles and their ends in the DFT code, with the learned potential PET-MAD choosing the steps, 2 runs (81 atoms): 6,113 to 9,330 s each on 16 vCPUs (AMD EPYC, Intel Xeon).", "search for the lowest product with the learned potential PET-MAD and D3(BJ) (81 atoms): 103 s on 16 vCPUs (AMD EPYC).", "rev-vdW-DF2 single point of a molecule in the DFT code, with a search for lower electronic states (1 atoms): 11 s on 8 vCPUs (AMD EPYC).", "RPBE single point of a molecule in the DFT code, with a search for lower electronic states (1 atoms): 8 s on 8 vCPUs (AMD EPYC).", "HSE06-D3(BJ) single point of a molecule in the DFT code, with a search for lower electronic states (1 atoms): 8 s on 8 vCPUs (AMD EPYC).", "rev-vdW-DF2 single point, with a search for lower electronic states, 3 runs (80 to 81 atoms): 45 to 66 s each on 16 vCPUs (AMD EPYC).", "RPBE single point, with a search for lower electronic states, 3 runs (80 to 81 atoms): 25 to 52 s each on 16 vCPUs (AMD EPYC).", "HSE06-D3(BJ) single point, with a search for lower electronic states (80 atoms): 18 s on one H100.", "HSE06-D3(BJ) single point, with a search for lower electronic states, 2 runs (81 atoms): 13 to 16 s each on one H200.", "r²SCAN+rVV10 force constants by finite differences in the DFT code, 11 runs (80 to 81 atoms): 235 to 844 s each on 16 vCPUs (AMD EPYC, Intel Xeon, Intel Xeon 6975P-C).", "r²SCAN+rVV10 force constants by finite differences in the DFT code (1 atoms): 29 s on 8 vCPUs (AMD EPYC).", "ωB97M-V single point, with a search for lower electronic states (81 atoms): 29 s on one H200.", "rev-vdW-DF2 single points on 3 structures in the DFT code, with a search for lower electronic states, 2 runs (81 atoms): 282 to 561 s each on 16 vCPUs (AMD EPYC, Intel Xeon).", "RPBE single points on 3 structures in the DFT code, with a search for lower electronic states, 2 runs (81 atoms): 155 to 308 s each on 16 vCPUs (AMD EPYC).", "HSE06-D3(BJ) single points on 3 structures in the DFT code, with a search for lower electronic states (81 atoms): 628 s on 16 vCPUs (AMD EPYC).", "single points of a molecule or a capped cluster in HSE06-D3(BJ), ωB97M-V, r²SCAN+rVV10, in a triple-zeta basis, in the DFT code, 9 runs (1 to 29 atoms): 4 to 103 s each on 8 vCPUs (AMD EPYC, Intel Xeon).", "CCSD(T) of a molecule or a capped cluster in a triple-zeta basis, with MP2 in a quadruple-zeta one, in the DFT code, 8 runs (25 to 29 atoms): 164 to 1,458 s each on 32 vCPUs (AMD EPYC, AMD EPYC 9755, Intel Xeon).", "CCSD(T) of a molecule or a capped cluster in a triple-zeta basis, with MP2 in a quadruple-zeta one, in the DFT code (1 atoms): 3 s on 8 vCPUs (AMD EPYC).", "search for open lines to the bond with the learned potential PET-MAD and D3(BJ) (81 atoms): 203 s on 16 vCPUs (AMD EPYC).", "r²SCAN+rVV10 search for a direct attack in the DFT code, with the learned potential PET-MAD choosing the steps, 7 runs (81 atoms): 490 to 1,904 s each on 16 vCPUs (AMD EPYC, Intel Xeon).", "first guesses at the step's saddles with the learned potential PET-MAD and D3(BJ) (81 atoms): 132 s on 16 vCPUs (AMD EPYC).", "relaxations with a learned potential, and not DFT (81 atoms): 24 s on one shared H100.", "checks of the proposed structures with the learned potential PET-MAD and D3(BJ) (81 atoms): 27 s on 8 vCPUs (AMD EPYC).", "search for an intact product with the learned potential PET-MAD and D3(BJ) (81 atoms): 305 s on 16 vCPUs (AMD EPYC).", "HSE06-D3(BJ) single points on 3 structures in the DFT code, with a search for lower electronic states (81 atoms): 39 s on one H100."]}